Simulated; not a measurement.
{"material": "amorphous As₃₉Ge₈Te₅₃", "nominal_atomic_percent": {"As": 39.0, "Ge": 8.0, "Te": 53.0}, "how_its_cells_were_made": "A learned potential (a NEP) cooled 6 melts of about 100 atoms (starting temperature 1200 K) at 0.7 K/ps, under 0.3 GPa, and another, PET-MAD, annealed them. VASP, in r²SCAN+rVV10 without spin, then relaxed each glass's atoms and volume at 0 K. The melts were cooled under a load, which was chosen to bring six trial glasses near their measured densities. So fast a quench leaves more disorder than a real glass has, and the composition may really crystallise or unmix.", "cell": "Number 2 of 6. One cell's values scatter about the glass's.", "atoms_in_the_cell": {"As": 40, "Ge": 8, "Te": 54}, "structure": {"method": "A learned potential's quench, last relaxed in r²SCAN+rVV10 by our DFT code.", "cubic_cell_side_angstrom": 14.836, "positions_angstrom": {"As": [[3.1, 8.83, 14.61], [7.12, 4.22, 11.84], [0.85, 2.68, 14.06], [11.6, 0.53, 8.39], [10.47, 5.53, 10.47], [11.82, 4.68, 4.64], [6.2, 10.6, 0.34], [2.49, 2.18, 6.62], [13.68, 1.36, 11.13], [3.3, 2.65, 14.7], [13.25, 10.63, 8.36], [10.18, 7.31, 12.16], [12.31, 6.17, 2.72], [5.32, 12.06, 7.21], [12.27, 11.39, 3.5], [0.91, 5.13, 13.53], [14.29, 10.68, 6.12], [8.92, 12.68, 4.7], [14.48, 2.82, 7.7], [10.4, 8.38, 8.25], [7.6, 8.14, 2.72], [3.91, 4.31, 11.25], [5.4, 6.97, 2.97], [14.79, 12.92, 0.61], [6.84, 6.66, 11.51], [13.2, 5.31, 13.41], [9.54, 3.97, 12.16], [4.31, 6.75, 11.53], [9.64, 9.14, 10.5], [9.95, 1.42, 5.42], [12.77, 12.86, 13.94], [1.25, 1.71, 11.79], [10.89, 10.69, 7.44], [7.58, 9.33, 5.56], [0.76, 10.07, 3.08], [12.8, 8.24, 9.04], [7.19, 4.02, 8.84], [1.07, 5.71, 1.15], [9.22, 1.54, 8.71], [4.46, 9.44, 1.73]], "Ge": [[6.87, 0.13, 14.27], [5.87, 1.02, 7.13], [6.25, 13.59, 10.55], [13.4, 13.8, 11.71], [4.74, 3.88, 8.99], [8.6, 5.93, 2.98], [0.73, 8.62, 6.58], [3.07, 0.35, 0.81]], "Te": [[2.86, 11.46, 2.18], [4.06, 6.39, 14.12], [1.4, 12.45, 6.43], [1.48, 3.97, 10.32], [8.33, 2.17, 0.22], [4.13, 1.32, 9.11], [0.61, 12.64, 10.54], [11.65, 14.3, 5.95], [6.61, 11.44, 4.26], [8.85, 13.35, 13.7], [11.17, 13.22, 10.45], [7.48, 11.75, 11.92], [12.96, 4.83, 10.84], [11.97, 9.83, 1.4], [13.86, 4.24, 1.89], [12.38, 2.38, 13.3], [0.35, 2.89, 5.15], [11.61, 0.17, 0.09], [2.83, 3.92, 2.09], [13.85, 6.77, 7.14], [10.11, 12.4, 2.36], [3.4, 4.66, 6.86], [4.66, 10.32, 13.06], [4.19, 0.61, 5.17], [1.85, 14.69, 3.05], [6.95, 10.16, 8.03], [3.5, 10.62, 5.93], [6.86, 6.64, 8.83], [5.55, 0.77, 12.06], [9.63, 5.91, 5.37], [1.77, 13.88, 13.78], [7.71, 8.42, 0.14], [5.46, 7.74, 5.53], [0.78, 8.11, 10.63], [10.81, 2.64, 3.29], [9.72, 1.45, 11.26], [6.44, 4.48, 2.94], [14.06, 0.18, 2.03], [12.64, 7.99, 13.01], [7.96, 0.2, 4.13], [11.11, 9.59, 5.03], [2.52, 8.93, 8.48], [14.6, 9.01, 0.87], [1.71, 7.9, 4.21], [4.15, 12.37, 9.61], [1.07, 10.42, 12.14], [11.84, 3.16, 7.74], [7.74, 14.18, 8.29], [7.11, 3.18, 6.37], [6.74, 4.35, 14.48], [10.31, 5.62, 1.07], [14.69, 0.27, 8.3], [11.67, 10.51, 11.45], [5.34, 14.03, 1.39]]}}, "density": {"method": "The volume that VASP's r²SCAN+rVV10 gave after the learned potential's quench.", "known_error": "It was about 4% under the measured density in 32 chalcogenide glasses and films.", "g_per_cm3": 5.32}, "thermal_conductivity": {"method": "Calculated by the harmonic theory of Allen and Feldman, in r²SCAN+rVV10 without spin, by our plane-wave PAW DFT code. That relaxed the cell's atoms again at its volume, to 0.003 eV/Å, and found its force constants by perturbation theory, at 300 eV and Γ. They were interpolated to 4×4×4 wavevectors. The long-ranged forces of the Born charges are left out in this cell, and the levels there are smeared by 0.05 eV. A mode's diffusivity sums its couplings to the others by the heat flux, and we gave that sum's delta function a Gaussian's standard deviation of 0.31 meV, which is four spacings of the lower half of the modes. The modes have Bose–Einstein statistics, and the structure is frozen at every temperature. Anharmonicity, the long free paths of sound waves, any electrons' heat and a film's interfaces are left out.", "known_error": "It usually reads low, and it failed its check on changes. For about 35 chalcogenide glasses and films at room temperature, it gave a median of about 0.75 of the measured value, and 0.6 to 1.15 for eight in ten. Most bulk selenides read about 0.7, as did Ge₂Sb₂Te₅, the best-measured film, while one laboratory's films and two Te-rich glasses mostly read high. It followed the changes among bulk Ge–Ga–Se glasses, but among like tellurides it did worse than assuming none. Other temperatures are unchecked, and many such glasses soften or crystallise below 600 K.", "cautions": ["Some of these results are doubtful; see the notes after them."], "at_300_k_w_per_m_k": 0.136, "along_x_y_and_z_at_300_k_w_per_m_k": [0.152, 0.132, 0.124], "by_temperature_w_per_m_k": {"100 K": 0.127, "150 K": 0.132, "200 K": 0.134, "250 K": 0.135, "300 K": 0.136, "400 K": 0.137, "500 K": 0.137, "600 K": 0.137}, "notes_on_the_results": {"cautions": ["In this cell, some interpolated modes away from Γ are imaginary, and are left out.", "Its response to a field was very uneven, or off by over 10% by the program's estimate, so it was run again without the field."]}}, "run_times": ["r²SCAN+rVV10 relaxation, perturbation theory with a field and Allen–Feldman sums in our DFT code (102 atoms): 3,372 s on 16 vCPUs (AMD EPYC).", "r²SCAN+rVV10 relaxation, perturbation theory and Allen–Feldman sums in our DFT code (102 atoms): 2,597 s on 16 vCPUs (AMD EPYC)."]}